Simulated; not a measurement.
{"series": "The residual resistivity of Ru (hcp) with Al on sites of Ru", "what_changes": "their number", "about": "These values are gathered from the members' own records, and the series may have further members that aren't given here. A pair of members is compared in the methods that have both. The methods disagree on it if two put it in opposite orders, each by more than any stated margin, and it's otherwise too close to tell if one is within that margin. Signs are counted likewise. A percentage is null where the mean size is within the margin. Agreement between methods doesn't show that they're right.", "quantities": [{"quantity": "the residual resistivity, in µΩ·cm", "methods_and_checks": ["The Kubo–Greenwood formula on plane-wave DFT in VASP, with our own extrapolation from an added scattering rate η to none, in three random supercells of about 200 sites, with their atoms at rest after relaxations by a learned potential and then PBEsol. The cells' scatter leaves a value unsure by several per cent or more, in all the methods alike, so close members' order is unsure. We didn't calculate whether a crystal would hold so much disorder. We compared about 680 of our results with about 3 defects for each 100 sites, in PBEsol, with the dilute limit by another method and program, which they needn't match exactly. In hosts with ample carriers, about 530 defects with no spin gave a median of 0.99 times that limit, with four fifths between 0.78 and 1.22 times, and all between 0.3 and 2.5. Another 70 weak scatterers, whose limit is under 5 µΩ·cm, gave 0.8 to 2.3 times, and 34 that were run with spin 0.2 to 1.9. In semimetals and other hosts with few carriers, 46 gave 0.1 to 3.3 times. That leaves out the cases that we call unresolved and ten whose guests lay in another place, and no larger amount was compared. The functionals share these errors, so their spread is no bound on them. This method narrowly passed its lab check on crystals. r²SCAN (or PBEsol, for three with moments) was off by a factor of 1.32 on average, where our limit for passing is 1.35, against the measured residual resistivities of 21 crystals with 2 to 26% of vacancies or solutes. It gave 0.6 to 1.3 times the measured value, but 3.5 times for one nitride whose perfect crystal is unstable. It put in the right order all ten pairs that differ only in amount, and whose measured values differ by over 20%. None had interstitials or exchanged atoms, and none was of NiAl, TiN, Ru, Mo, Rh or Ir."], "members": [{"member": "3.1 for each 100 of all its sites", "r²SCAN": 20.0, "PBEsol": 20.2, "LDA": 19.8}, {"member": "6.2 for each 100 of all its sites", "r²SCAN": 42.8, "PBEsol": 43.0, "LDA": 42.3}, {"member": "12.0 for each 100 of all its sites", "r²SCAN": 73.0, "PBEsol": 72.3, "LDA": 71.5}], "agreement": {"margin": 2.0, "all methods": {"on_each_member's_sign": {"agree": 3, "disagree": 0}, "on_each_pair's_order": {"agree": 3, "disagree": 0}}, "PBEsol against r²SCAN": {"on_each_member's_sign": {"agree": 3, "disagree": 0}, "on_each_pair's_order": {"agree": 3, "disagree": 0}, "mean_difference": -0.1, "mean_absolute_difference_as_percent_of_the_mean_size": 0.8, "mean_absolute_difference_in_changes_between_members_as_percent_of_their_mean_size": 1.7}, "LDA against r²SCAN": {"on_each_member's_sign": {"agree": 3, "disagree": 0}, "on_each_pair's_order": {"agree": 3, "disagree": 0}, "mean_difference": -0.733, "mean_absolute_difference_as_percent_of_the_mean_size": 1.6, "mean_absolute_difference_in_changes_between_members_as_percent_of_their_mean_size": 2.5}}}]}